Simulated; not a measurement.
{"formula": "La3AgZn2", "space_group": "P4/mmm", "property": "relaxed structure and formation energy", "method": {"name": "r²SCAN", "program": "dft", "known_error": "On alloys and other crystals with few anions or none in our tests, it missed measured formation enthalpies by 0.05 eV per atom and volumes by 1.5% on average. Its competing phases and elements may have used any of our builds. Put on one zero, their energies agreed within 0.13 meV per atom in nine of ten, but about one magnetic run in fifty ended in another state."}, "notes": ["A learned potential took the relaxation's first steps, and DFT finished it. No distortion of lower symmetry was looked for, except any that an order of spins or orbitals brings, so the crystal may be unstable against one.", "The hull is built from a list of measured and predicted phases of these elements, in the same method. Most of those were relaxed by a learned potential and then loosely by DFT, which in a few left the potential's cell as it was.", "In our tests the cohesive energies of 22 transition metals missed by 0.4 eV per atom on average, and a compound carries its elements' errors in proportion.", "The states at the Fermi level are averaged over about 0.1 eV.", "A label such as La1 counts that element's sites, in the structure's order.", "The formation energy is relative to double hcp La, fcc Ag and hcp Zn.", "Our list of phases has no other structure of this formula, so none was compared."], "caution": "Some of these results are doubtful; see the notes after them.", "values": {"formation_energy_eV_per_atom": -0.312, "energy_above_hull_meV_per_atom": 0, "cohesive_energy_eV_per_atom": 3.25, "band_gap_eV": 0.0, "states_at_fermi_level_per_eV_per_atom": 0.89, "unenhanced_sommerfeld_coefficient_mJ_per_K2_per_mol_of_atoms": 2.09, "density_g_per_cm3": 6.75, "volume_Å3_per_atom": 26.85, "magnetic_order": "ferromagnetic", "kind_of_order_is_decided_in_this_method": false, "net_moment_μB_per_formula_unit": 0.59, "dimensions_of_bonding": 3, "is_polar": false, "nearest_neighbours_Å": {"La–Zn": 3.23, "La–Ag": 3.32}, "neighbours": {"La1": "8 Zn at 3.23 Å and 6 La (2 at 3.65 and 4 at 3.79 Å)", "La2": "4 Zn at 3.25 Å, 4 Ag at 3.32 Å and 6 La (1 at 3.65, 4 at 3.79 and 1 at 3.93 Å)", "Ag": "8 La at 3.32 Å, 4 Ag at 3.79 Å and 2 Zn at 3.80 Å", "Zn": "8 La (4 at 3.23 and 4 at 3.25 Å)"}, "shortest_distances_of_other_pairs_Å": {"Zn–Zn": 3.62}, "lowest_mixture_of_other_formulas": [{"formula": "La4AgZn3", "space_group": "P4/mmm", "share_of_atoms": 0.8, "formation_energy_eV_per_atom": -0.316, "structure_is_from": "Alexandria"}, {"formula": "La3Ag2Zn", "space_group": "P4/mmm", "share_of_atoms": 0.2, "formation_energy_eV_per_atom": -0.287, "structure_is_from": "Alexandria"}], "energy_above_that_mixture_meV_per_atom": -2}, "structure": {"cell": {"a": 3.789, "c": 11.225}, "sites": [["La", "1a", 0, 0, 0], ["La", "2g", 0, 0, 0.3249], ["Ag", "1d", 0.5, 0.5, 0.5], ["Zn", "2h", 0.5, 0.5, 0.1611]], "relaxed_in": "r²SCAN", "before_relaxation": {"source": "a calculated one from the Alexandria database", "space_group": "P4/mmm", "cell": {"a": 3.806, "c": 11.205}, "sites": [["La", "1a", 0, 0, 0], ["La", "2g", 0, 0, 0.3255], ["Ag", "1d", 0.5, 0.5, 0.5], ["Zn", "2h", 0.5, 0.5, 0.1606]]}}, "notes_on_the_results": {"notes": ["The relaxed crystal is itself among the listed phases, one from Alexandria.", "The magnetic order is undecided, since the lowest states are too close to rank with confidence. DFT often gives a metal weak moments that the real one lacks, so this one's may not be real."]}, "run_times": {"relaxation_and_ground_state": ["The learned potential PET-MAD, first guess at the structure, which DFT may not use (6 atoms): 13 s on 4 vCPUs (AMD EPYC).", "r²SCAN single point, 12 runs: from 7 s (6 atoms, 196 k-points, light settings) to 44 s (12 atoms, 100 k-points, spin-polarised, light settings) on 4 vCPUs (AMD EPYC), summing to 4.7 min.", "r²SCAN relaxation (6 atoms, 256 k-points, spin-polarised, 4 steps): 13 s on 16 vCPUs (AMD EPYC).", "r²SCAN single point with band energies (6 atoms, 588 k-points, bands at 149 k-points, spin-polarised): 16 s on 16 vCPUs (Intel Xeon).", "Together these used 27 vCPU-minutes."]}}